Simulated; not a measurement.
{"formula": "Pt5PbSi", "space_group": "P4/mmm", "property": "phonon-limited electrical resistivity", "method": {"name": "Harmonic phonons and their coupling to the electrons by linear response in r²SCAN, without spin–orbit coupling, and then the Boltzmann equation, whose result our own script scales to the converged plasma energy", "program": "dft", "known_error": "In our tests it gave 0.35 to 1.6 times the measured resistivities of 37 compounds, and typically 0.85 times."}, "notes": ["The mesh of phonons stands for a supercell 12 Å wide. The electrons' smearing of 0.4 eV, with which the phonons were calculated, can hide a weak charge-density wave. For the sums over the Fermi surface, the phonons and their coupling were interpolated onto a much denser mesh.", "The resistivity that is given without an axis is the inverse of the conductivity's mean over directions, the mean free path is a mean too, and the plasma energy a root mean square.", "The mean free path isn't scaled to the converged plasma energy, and its convergence with the mesh for the Fermi surface wasn't checked. With an eighth of the points on the mesh for the Fermi surface, the resistivity comes out within 1%, and the wire's differs by under 1%. The full mesh's density of states is within 3% of the converged one. The phonons' own mesh wasn't refined. At q = (0.5, 0, 0), q = (0.5, 0, 0.5), q = (0.5, 0.5, 0) and q = (0.5, 0.5, 0.5) in the reciprocal axes of the cell that is given, where a distortion would double the primitive cell, the phonons are merely interpolated, so an instability there could be missed.", "Spin–orbit coupling is left out, which may matter with Pt and Pb.", "In our tests on 20 superconductors, λ in r²SCAN was typically 1.5 times the value inferred from experiment."], "structure": {"cell": {"a": 3.994, "c": 7.219}, "sites": [["Pt", "1a", 0, 0, 0], ["Pt", "4i", 0, 0.5, 0.3033], ["Pb", "1c", 0.5, 0.5, 0], ["Si", "1b", 0, 0, 0.5]], "relaxed_in": "r²SCAN", "starting_structure": "a calculated one from the Materials Project"}, "values": {"resistivity_300K_microohm_cm": 23, "resistivity_by_axis_300K_microohm_cm": {"a": 25, "c": 19}, "resistivity_rise_300K_percent_per_K": 0.35, "resistivity_77K_microohm_cm": 4.8, "resistivity_of_8nm_wire_along_best_of_three_axes_300K_microohm_cm": 37, "current_weighted_mean_free_path_300K_nm": 18, "drude_lifetime_300K_fs": 26, "electronic_thermal_conductivity_by_wiedemann_franz_300K_W_per_m_K": 32, "plasma_energy_eV": 2.9, "plasma_energy_by_axis_eV": {"a": 2.7, "c": 3.3}, "root_mean_square_fermi_speed_1e6_m_per_s": 0.57, "states_of_both_spins_at_fermi_level_per_eV_per_atom": 0.16, "electron_phonon_coupling_lambda": 0.17, "transport_electron_phonon_coupling": 0.16, "phonon_energy_below_which_half_of_the_transport_coupling_lies_meV": 9.0, "phonon_energy_below_which_half_of_the_resistivity_at_77K_lies_meV": 8.4}, "ground_state": {"method": "r²SCAN", "program": "dft", "energy_above_hull_meV_per_atom": 16, "magnetic_order": "none"}, "notes_on_the_results": {"notes": ["In μΩ cm, the resistivity is 1207 times the transport coupling, λ_tr, over the square of the plasma energy in eV, times 0.98 for how fully 300 K excites the phonons, and times 0.98 for the rest: the current favours the states that scatter least, and the bands change within kT of the Fermi level. The rise with temperature and the value at 77 K are by Ziman's formula, which at 77 K lay 10 to 80% above the full Boltzmann equation in our tests.", "The wire is a square one along c, the best of three directions at right angles, whose walls scatter every electron diffusely. Wires in other directions may differ: in our two tests on cubic metals, they gave up to 7% more in NiAl, and about twice as much in ReO₃."]}, "run_times": {"this_property": ["r²SCAN single point, 2 runs (7 atoms): 6 s (72 k-points) and 18 s (810 k-points) on 4 vCPUs (Intel Xeon).", "r²SCAN relaxation (7 atoms, 384 k-points, 4 steps): 17 s on 4 vCPUs (Intel Xeon).", "r²SCAN DFPT electron–phonon coupling with its ground state, Boltzmann resistivity and Eliashberg equations (7 atoms, 486 k-points, 18-point q-mesh, 9,216-point fine k- and q-mesh): 6.8 min on 60 vCPUs (Intel Xeon).", "Together these used 6.8 vCPU-hours."]}}